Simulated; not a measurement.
{"material": "amorphous Ta₀.₆Ti₀.₄O₂.₃ on InGaAs₂", "family": "amorphous insulators on silicon, germanium and other cubic channels", "design": {"channel": "InGaAs2", "host": "Ta", "guest": "Ti", "share": 0.4, "nitrogen": 0}, "what": "one periodic stack of amorphous Ta₀.₆Ti₀.₄O₂.₃ and InGaAs₂(001), with two interfaces", "formula": "Ga24In24Ta24Ti16As40O104", "method": "A stack is periodic, with two abrupt interfaces on InGaAs₂(001), and has no native oxide, interlayer, hydrogen or fixed charge. Both of the channel's faces end in Ga and In. The insulator has just enough extra anions to take the electrons of the faces' cut bonds. The channel is an unstrained, ordered cell of eight atoms, and not a random alloy. The insulator was melted and quenched between the faces by the learned potential PET-MAD, with every mass set to 25 u, under restraints that keep the channel whole, its back bonds free of anions, the anions apart and the film unpolarised. Then r²SCAN relaxed it for up to about eight steps at one k-point, with the channel's inner planes held, and lined up the two sides by the potentials at their atoms. The insulator's edges are medians over 6 cells of the glass alone, which PET-MAD quenched and r²SCAN relaxed. They are from PBE0 with 1/ε∞ of exact exchange, in one snapshot of PET-MAD's zero-point and 300 K vibrations. The channel's edges are HSE06's at r²SCAN's lattice, with the valence edge raised as spin–orbit coupling raises r²SCAN's. The code is our DFT code, but for the channel's lattice and spin–orbit shift and the glass's ε∞, which are VASP's.", "check_against_measurements": {"summary": "This method failed its check, against internal photoemission from one group on 12 channels and photoemission from seven groups on silicon. Between channels, a change in the insulator's conduction edge over the channel's valence edge was 0.68 eV off (root mean square), where 0.5 was allowed and predicting no change gives 0.70. A change of insulator was 0.69 eV off for electrons, against 0.64, and 0.87 for holes, against 0.92. Without silica, both were about twice as far off as predicting no change. Against internal photoemission, the conduction edges of insulators other than silica lay 0.5 eV too low on silicon, on average, and 0.5 eV too high on germanium. Barriers for holes were 0.7 eV too high on average, and Al₂O₃'s and HfO₂'s on silicon 0.9 to 2.3 eV too high. Nine of the alloy channels weren't compared, SiGe among them. The channel's gap, which the barrier for electrons subtracts, is unchecked, as are the density, the permittivity and the bonds.", "properties": {}}, "caveats": ["The potential feels no long-range field, and it sets where the ions near the interface end up, and so the interface's dipole. Melting eight pairs again in r²SCAN moved their mean barriers by up to 0.7 eV, and the standard errors leave that out.", "A stack has a gap if r²SCAN gives it over 0.3 eV at its one k-point. The others are averaged in, and the mean is unsound if they are the majority.", "By our own rule, a cell is partly crystallised if its cations' strongest Bragg peak is over half a perfect crystal's. Glassy ones have 0.15 to 0.4 of it, and some lie between.", "The hybrid's gaps of these glasses can miss those of real films by about 2 eV either way. Silica's is 9.9 eV against a measured 8.9 (Afanas'ev and Stesmans, 2000)."], "this_stack": {"electron_barrier_ev": 1.628, "hole_barrier_ev": 3.153, "r2scan_gap_at_one_k_point_ev": 1.363}, "mean_of_all_stacks": {"electron_barrier_ev": 1.822, "hole_barrier_ev": 2.96, "percent_with_a_gap": 100.0}, "partly_crystallised": false, "strongest_bragg_peak_of_the_cations": 0.275, "mean_atom_of_the_channel_faces": {"bonds_to_insulator_anions": 2.312, "bonds_to_insulator_cations": 0.0, "bonds_along_the_face": 0.0, "share_with_under_four_bonds": 0.0}, "largest_force_left_ev_angstrom": 0.065, "quench_ps": 14.1, "structure_from_learned_potential": {"lattice_angstrom": [[11.782, 0.0, 0.0], [0.0, 11.782, 0.0], [0.0, 0.0, 32.332]], "sites_fractional": [["Ga", 0.98, 0.992, 0.4494], ["In", 0.2767, 0.2552, 0.4594], ["Ga", 0.9752, 0.4547, 0.4574], ["In", 0.2928, 0.7903, 0.4563], ["Ga", 0.5039, 0.9869, 0.4492], ["In", 0.7204, 0.2252, 0.4553], ["Ga", 0.4681, 0.4856, 0.457], ["In", 0.7907, 0.7757, 0.4548], ["As", 0.1201, 0.3617, 0.4136], ["As", 0.392, 0.127, 0.4084], ["As", 0.1197, 0.8727, 0.4123], ["As", 0.3765, 0.6255, 0.4104], ["As", 0.6043, 0.3748, 0.4126], ["As", 0.8706, 0.1248, 0.4064], ["As", 0.6219, 0.858, 0.4085], ["As", 0.8883, 0.612, 0.4129], ["Ga", 0.998, 0.2478, 0.3649], ["In", 0.2492, 0.0012, 0.3652], ["Ga", 0.0032, 0.7436, 0.3665], ["In", 0.2435, 0.4969, 0.3655], ["Ga", 0.4997, 0.2517, 0.3633], ["In", 0.7429, 0.9925, 0.3628], ["Ga", 0.4992, 0.7428, 0.3642], ["In", 0.7463, 0.4995, 0.3661], ["As", 0.1151, 0.125, 0.3188], ["As", 0.385, 0.375, 0.3188], ["As", 0.1151, 0.625, 0.3188], ["As", 0.385, 0.875, 0.3188], ["As", 0.6151, 0.125, 0.3188], ["As", 0.885, 0.375, 0.3188], ["As", 0.6151, 0.625, 0.3188], ["As", 0.885, 0.875, 0.3188], ["Ga", 0.0, 0.0, 0.2733], ["In", 0.25, 0.25, 0.2733], ["Ga", 0.0, 0.5, 0.2733], ["In", 0.25, 0.75, 0.2733], ["Ga", 0.5, 0.0, 0.2733], ["In", 0.75, 0.25, 0.2733], ["Ga", 0.5, 0.5, 0.2733], ["In", 0.75, 0.75, 0.2733], ["As", 0.1151, 0.375, 0.2277], ["As", 0.385, 0.125, 0.2277], ["As", 0.1151, 0.875, 0.2277], ["As", 0.385, 0.625, 0.2277], ["As", 0.6151, 0.375, 0.2277], ["As", 0.885, 0.125, 0.2277], ["As", 0.6151, 0.875, 0.2277], ["As", 0.885, 0.625, 0.2277], ["Ga", 0.0, 0.25, 0.1822], ["In", 0.25, 0.0, 0.1822], ["Ga", 0.0, 0.75, 0.1822], ["In", 0.25, 0.5, 0.1822], ["Ga", 0.5, 0.25, 0.1822], ["In", 0.75, 0.0, 0.1822], ["Ga", 0.5, 0.75, 0.1822], ["In", 0.75, 0.5, 0.1822], ["As", 0.1151, 0.125, 0.1366], ["As", 0.385, 0.375, 0.1366], ["As", 0.1151, 0.625, 0.1366], ["As", 0.385, 0.875, 0.1366], ["As", 0.6151, 0.125, 0.1366], ["As", 0.885, 0.375, 0.1366], ["As", 0.6151, 0.625, 0.1366], ["As", 0.885, 0.875, 0.1366], ["Ga", 0.9954, 0.0046, 0.0929], ["In", 0.2421, 0.2613, 0.0888], ["Ga", 0.0031, 0.4982, 0.0959], ["In", 0.2451, 0.756, 0.089], ["Ga", 0.491, 0.0079, 0.0913], ["In", 0.7434, 0.2526, 0.0906], ["Ga", 0.499, 0.4963, 0.0894], ["In", 0.7398, 0.76, 0.0944], ["As", 0.1288, 0.4145, 0.0475], ["As", 0.357, 0.1131, 0.0428], ["As", 0.1059, 0.8887, 0.0442], ["As", 0.3908, 0.6367, 0.0433], ["As", 0.6004, 0.3612, 0.0405], ["As", 0.8837, 0.1277, 0.0458], ["As", 0.6356, 0.91, 0.051], ["As", 0.8739, 0.6192, 0.0587], ["Ga", 0.997, 0.2835, 0.0177], ["In", 0.1701, 0.0435, 0.9889], ["Ga", 0.9732, 0.7547, 0.0138], ["In", 0.3334, 0.5614, 0.971], ["Ga", 0.4996, 0.189, 0.9966], ["In", 0.7586, 0.024, 0.9883], ["Ga", 0.5198, 0.779, 0.0142], ["In", 0.7706, 0.4742, 0.0093], ["Ti", 0.8202, 0.9237, 0.823], ["O", 0.6968, 0.3767, 0.9478], ["O", 0.2844, 0.0782, 0.9409], ["O", 0.8849, 0.1945, 0.6321], ["O", 0.3085, 0.3422, 0.6787], ["Ti", 0.16, 0.0796, 0.5312], ["O", 0.859, 0.9859, 0.8738], ["O", 0.9214, 0.9924, 0.7897], ["Ta", 0.3792, 0.6607, 0.7727], ["O", 0.7679, 0.5247, 0.8308], ["Ta", 0.0529, 0.0224, 0.756], ["O", 0.0913, 0.4701, 0.9285], ["Ta", 0.5521, 0.3811, 0.9238], ["O", 0.2358, 0.27, 0.8923], ["O", 0.6789, 0.9245, 0.551], ["O", 0.791, 0.2952, 0.7912], ["O", 0.0379, 0.0151, 0.9419], ["O", 0.2801, 0.3934, 0.9655], ["O", 0.5959, 0.8734, 0.6309], ["O", 0.3926, 0.9372, 0.7852], ["Ta", 0.636, 0.6156, 0.5358], ["O", 0.5145, 0.7514, 0.7667], ["Ta", 0.9897, 0.7927, 0.6799], ["Ti", 0.6994, 0.3859, 0.8296], ["O", 0.3698, 0.3918, 0.4895], ["O", 0.1687, 0.9379, 0.5556], ["O", 0.9938, 0.262, 0.9119], ["O", 0.4899, 0.3644, 0.5634], ["O", 0.8868, 0.9014, 0.4768], ["O", 0.9482, 0.6974, 0.9052], ["O", 0.3098, 0.6599, 0.9201], ["O", 0.4764, 0.05, 0.8955], ["O", 0.849, 0.8334, 0.658], ["O", 0.3155, 0.8849, 0.6643], ["O", 0.6846, 0.1856, 0.5845], ["Ti", 0.0456, 0.447, 0.5508], ["O", 0.1504, 0.9512, 0.8016], ["O", 0.6005, 0.3839, 0.7863], ["Ta", 0.3278, 0.9202, 0.7191], ["O", 0.5119, 0.0442, 0.5641], ["O", 0.3964, 0.914, 0.4777], ["O", 0.1322, 0.3695, 0.826], ["O", 0.3947, 0.6592, 0.8306], ["O", 0.2502, 0.0676, 0.6158], ["O", 0.1319, 0.1668, 0.7813], ["O", 0.8971, 0.3643, 0.9818], ["Ta", 0.9467, 0.0892, 0.9062], ["O", 0.4503, 0.8783, 0.9757], ["O", 0.9364, 0.339, 0.5572], ["O", 0.7572, 0.463, 0.73], ["O", 0.6992, 0.4659, 0.5374], ["Ti", 0.9601, 0.2333, 0.6793], ["O", 0.0645, 0.1625, 0.5612], ["O", 0.3138, 0.5558, 0.6655], ["O", 0.909, 0.3104, 0.476], ["O", 0.4842, 0.985, 0.7202], ["O", 0.4583, 0.2511, 0.9383], ["Ti", 0.3586, 0.1485, 0.9038], ["O", 0.8366, 0.5329, 0.6527], ["O", 0.6163, 0.0644, 0.4791], ["O", 0.0458, 0.1248, 0.8579], ["O", 0.0947, 0.6632, 0.6668], ["Ta", 0.158, 0.3319, 0.939], ["O", 0.9221, 0.672, 0.7129], ["O", 0.0894, 0.8736, 0.6403], ["O", 0.5346, 0.4925, 0.6565], ["O", 0.3747, 0.8636, 0.5832], ["O", 0.0072, 0.5914, 0.8371], ["Ti", 0.3577, 0.7118, 0.5592], ["Ta", 0.2262, 0.9101, 0.6098], ["Ta", 0.6501, 0.0782, 0.5381], ["O", 0.1758, 0.3852, 0.532], ["O", 0.274, 0.1684, 0.515], ["Ta", 0.5233, 0.1438, 0.7013], ["O", 0.0564, 0.6572, 0.9808], ["O", 0.0973, 0.504, 0.6014], ["O", 0.4223, 0.5299, 0.7429], ["Ta", 0.6958, 0.3068, 0.7465], ["O", 0.9775, 0.3834, 0.6897], ["O", 0.2987, 0.771, 0.7403], ["Ti", 0.7374, 0.2333, 0.6377], ["O", 0.5883, 0.0784, 0.9722], ["O", 0.7667, 0.2927, 0.8735], ["O", 0.2939, 0.1157, 0.8459], ["O", 0.6663, 0.6702, 0.6762], ["O", 0.859, 0.83, 0.983], ["O", 0.1119, 0.2161, 0.6604], ["O", 0.2913, 0.3022, 0.5966], ["O", 0.6212, 0.1567, 0.7486], ["O", 0.6216, 0.1302, 0.6589], ["O", 0.5691, 0.4011, 0.8684], ["Ta", 0.848, 0.3358, 0.9201], ["Ta", 0.3343, 0.3973, 0.551], ["O", 0.0021, 0.5267, 0.5068], ["O", 0.6294, 0.7041, 0.9809], ["Ti", 0.286, 0.9602, 0.824], ["Ta", 0.2603, 0.2132, 0.6445], ["Ta", 0.8917, 0.5126, 0.7068], ["O", 0.8274, 0.1448, 0.9402], ["O", 0.2052, 0.0122, 0.7261], ["Ta", 0.5346, 0.9381, 0.9326], ["O", 0.3718, 0.138, 0.6799], ["O", 0.2225, 0.5891, 0.7838], ["Ta", 0.9468, 0.2086, 0.5219], ["Ta", 0.4233, 0.4469, 0.6917], ["O", 0.8247, 0.1167, 0.5262], ["O", 0.6952, 0.3762, 0.6188], ["O", 0.2299, 0.7276, 0.6003], ["O", 0.3307, 0.5445, 0.5733], ["Ti", 0.3766, 0.737, 0.8803], ["O", 0.4908, 0.5072, 0.9451], ["O", 0.832, 0.6007, 0.9661], ["O", 0.1118, 0.2208, 0.9806], ["O", 0.78, 0.2616, 0.6954], ["Ti", 0.5735, 0.895, 0.7637], ["O", 0.2839, 0.7161, 0.5142], ["O", 0.7389, 0.6977, 0.5082], ["O", 0.6922, 0.9033, 0.9399], ["O", 0.5062, 0.8127, 0.8978], ["O", 0.6713, 0.6202, 0.5947], ["O", 0.9793, 0.1262, 0.7211], ["O", 0.8807, 0.4813, 0.9019], ["Ti", 0.9836, 0.5857, 0.9403], ["Ta", 0.0945, 0.5107, 0.8005], ["O", 0.7311, 0.6899, 0.8944], ["Ti", 0.5415, 0.8904, 0.5792], ["O", 0.2905, 0.858, 0.8657], ["Ta", 0.1952, 0.5981, 0.6309], ["Ti", 0.6836, 0.5434, 0.6406], ["Ta", 0.1573, 0.209, 0.8343], ["O", 0.6713, 0.9317, 0.8059], ["O", 0.5188, 0.7352, 0.5546], ["Ti", 0.694, 0.8152, 0.6703], ["O", 0.5194, 0.5713, 0.4995], ["Ta", 0.8536, 0.6389, 0.8583], ["O", 0.6734, 0.8747, 0.7224], ["O", 0.0004, 0.4913, 0.7574], ["O", 0.6478, 0.2503, 0.5137], ["O", 0.0501, 0.0979, 0.4877], ["O", 0.5201, 0.3115, 0.7079], ["O", 0.0215, 0.8853, 0.7245], ["Ta", 0.7548, 0.7389, 0.9499], ["O", 0.8485, 0.7701, 0.8259], ["Ti", 0.6412, 0.3385, 0.5608]]}, "structure_after_r2scan": {"lattice_angstrom": [[11.782, 0.0, 0.0], [0.0, 11.782, 0.0], [0.0, 0.0, 32.332]], "sites_fractional": [["Ga", 0.9899, 0.9929, 0.4479], ["In", 0.2797, 0.2576, 0.4577], ["Ga", 0.981, 0.4546, 0.4574], ["In", 0.2952, 0.7902, 0.4554], ["Ga", 0.5026, 0.9875, 0.4486], ["In", 0.7436, 0.2413, 0.453], ["Ga", 0.4739, 0.4853, 0.4544], ["In", 0.7965, 0.7799, 0.4537], ["As", 0.1221, 0.3613, 0.4128], ["As", 0.3949, 0.129, 0.4077], ["As", 0.1233, 0.8697, 0.4111], ["As", 0.3801, 0.6264, 0.4095], ["As", 0.6102, 0.3753, 0.4109], ["As", 0.8773, 0.1232, 0.4053], ["As", 0.6211, 0.8553, 0.4095], ["As", 0.8932, 0.6132, 0.4128], ["Ga", 1.0, 0.2486, 0.364], ["In", 0.2512, 0.0025, 0.3651], ["Ga", 0.0033, 0.744, 0.3657], ["In", 0.2449, 0.4981, 0.3653], ["Ga", 0.5025, 0.2526, 0.3626], ["In", 0.7418, 0.9917, 0.3635], ["Ga", 0.5003, 0.7439, 0.3634], ["In", 0.7497, 0.5031, 0.3657], ["As", 0.1151, 0.125, 0.3188], ["As", 0.385, 0.375, 0.3188], ["As", 0.1151, 0.625, 0.3188], ["As", 0.385, 0.875, 0.3188], ["As", 0.6151, 0.125, 0.3188], ["As", 0.885, 0.375, 0.3188], ["As", 0.6151, 0.625, 0.3188], ["As", 0.885, 0.875, 0.3188], ["Ga", 0.0, 0.0, 0.2733], ["In", 0.25, 0.25, 0.2733], ["Ga", 0.0, 0.5, 0.2733], ["In", 0.25, 0.75, 0.2733], ["Ga", 0.5, 0.0, 0.2733], ["In", 0.75, 0.25, 0.2733], ["Ga", 0.5, 0.5, 0.2733], ["In", 0.75, 0.75, 0.2733], ["As", 0.1151, 0.375, 0.2277], ["As", 0.385, 0.125, 0.2277], ["As", 0.1151, 0.875, 0.2277], ["As", 0.385, 0.625, 0.2277], ["As", 0.6151, 0.375, 0.2277], ["As", 0.885, 0.125, 0.2277], ["As", 0.6151, 0.875, 0.2277], ["As", 0.885, 0.625, 0.2277], ["Ga", 0.0, 0.25, 0.1822], ["In", 0.25, 0.0, 0.1822], ["Ga", 0.0, 0.75, 0.1822], ["In", 0.25, 0.5, 0.1822], ["Ga", 0.5, 0.25, 0.1822], ["In", 0.75, 0.0, 0.1822], ["Ga", 0.5, 0.75, 0.1822], ["In", 0.75, 0.5, 0.1822], ["As", 0.1151, 0.125, 0.1366], ["As", 0.385, 0.375, 0.1366], ["As", 0.1151, 0.625, 0.1366], ["As", 0.385, 0.875, 0.1366], ["As", 0.6151, 0.125, 0.1366], ["As", 0.885, 0.375, 0.1366], ["As", 0.6151, 0.625, 0.1366], ["As", 0.885, 0.875, 0.1366], ["Ga", 0.9962, 0.0042, 0.0922], ["In", 0.2439, 0.2604, 0.0884], ["Ga", 0.0038, 0.4982, 0.0948], ["In", 0.2458, 0.7549, 0.0885], ["Ga", 0.4922, 0.0072, 0.0906], ["In", 0.7446, 0.2509, 0.0899], ["Ga", 0.4999, 0.4957, 0.0888], ["In", 0.7407, 0.7593, 0.0941], ["As", 0.1334, 0.4162, 0.0466], ["As", 0.3576, 0.1108, 0.0414], ["As", 0.1072, 0.8877, 0.0433], ["As", 0.3928, 0.6356, 0.0418], ["As", 0.6005, 0.3588, 0.0387], ["As", 0.8865, 0.1281, 0.0442], ["As", 0.638, 0.9105, 0.0498], ["As", 0.8733, 0.6182, 0.0571], ["Ga", 0.0029, 0.2837, 0.0168], ["In", 0.1757, 0.0409, 0.9879], ["Ga", 0.9744, 0.7531, 0.013], ["In", 0.345, 0.5575, 0.9684], ["Ga", 0.5003, 0.188, 0.9945], ["In", 0.7614, 0.0224, 0.9868], ["Ga", 0.5209, 0.7798, 0.0131], ["In", 0.7719, 0.4725, 0.0074], ["Ti", 0.8351, 0.9166, 0.8207], ["O", 0.7034, 0.3659, 0.9459], ["O", 0.2903, 0.0761, 0.9393], ["O", 0.8994, 0.1836, 0.6295], ["O", 0.3283, 0.3353, 0.678], ["Ti", 0.1825, 0.0782, 0.5288], ["O", 0.8697, 0.9798, 0.8713], ["O", 0.9283, 0.987, 0.7854], ["Ta", 0.393, 0.6608, 0.7692], ["O", 0.7786, 0.5209, 0.8294], ["Ta", 0.0641, 0.0147, 0.7535], ["O", 0.0978, 0.4658, 0.9285], ["Ta", 0.5602, 0.3746, 0.921], ["O", 0.2381, 0.2663, 0.8906], ["O", 0.6975, 0.9119, 0.5463], ["O", 0.8133, 0.295, 0.7891], ["O", 0.0483, 0.0129, 0.9388], ["O", 0.2896, 0.3897, 0.9636], ["O", 0.6208, 0.8639, 0.6279], ["O", 0.3816, 0.9324, 0.7831], ["Ta", 0.6533, 0.6055, 0.5324], ["O", 0.5276, 0.7538, 0.7583], ["Ta", 0.0106, 0.7879, 0.6747], ["Ti", 0.7146, 0.3812, 0.8284], ["O", 0.3761, 0.3918, 0.4867], ["O", 0.1973, 0.9385, 0.5535], ["O", 0.0019, 0.2584, 0.9122], ["O", 0.5019, 0.3533, 0.5586], ["O", 0.8939, 0.9048, 0.4754], ["O", 0.9676, 0.686, 0.9022], ["O", 0.3235, 0.65, 0.9154], ["O", 0.4787, 0.0451, 0.8928], ["O", 0.8737, 0.8236, 0.6485], ["O", 0.3396, 0.8833, 0.6627], ["O", 0.6978, 0.1781, 0.5816], ["Ti", 0.0553, 0.4432, 0.5504], ["O", 0.1465, 0.938, 0.8003], ["O", 0.6192, 0.3766, 0.7834], ["Ta", 0.3447, 0.9169, 0.7187], ["O", 0.5334, 0.0323, 0.5625], ["O", 0.3862, 0.924, 0.4761], ["O", 0.1466, 0.366, 0.8199], ["O", 0.4184, 0.6637, 0.8262], ["O", 0.2758, 0.0621, 0.6151], ["O", 0.1435, 0.1556, 0.7793], ["O", 0.9038, 0.3659, 0.9803], ["Ta", 0.954, 0.0858, 0.9041], ["O", 0.4499, 0.8771, 0.9738], ["O", 0.9511, 0.3302, 0.5565], ["O", 0.7763, 0.4582, 0.7256], ["O", 0.7138, 0.4539, 0.5328], ["Ti", 0.9745, 0.2258, 0.6766], ["O", 0.0829, 0.1536, 0.5592], ["O", 0.3347, 0.5477, 0.6624], ["O", 0.9181, 0.3061, 0.4756], ["O", 0.5053, 0.9807, 0.7219], ["O", 0.4628, 0.2478, 0.9353], ["Ti", 0.3623, 0.1446, 0.9015], ["O", 0.8582, 0.5217, 0.6477], ["O", 0.6206, 0.0535, 0.4784], ["O", 0.0442, 0.1299, 0.8544], ["O", 0.1186, 0.6594, 0.6644], ["Ta", 0.1652, 0.3276, 0.9386], ["O", 0.9378, 0.6672, 0.7064], ["O", 0.1138, 0.868, 0.6365], ["O", 0.5535, 0.4848, 0.6546], ["O", 0.3978, 0.8523, 0.5812], ["O", 0.0167, 0.5831, 0.8332], ["Ti", 0.378, 0.6994, 0.5572], ["Ta", 0.2533, 0.9046, 0.6082], ["Ta", 0.6691, 0.0674, 0.534], ["O", 0.1828, 0.3805, 0.5302], ["O", 0.2917, 0.1813, 0.5162], ["Ta", 0.5414, 0.1403, 0.7006], ["O", 0.0588, 0.6556, 0.9802], ["O", 0.1107, 0.5006, 0.6003], ["O", 0.4394, 0.5284, 0.7407], ["Ta", 0.7179, 0.302, 0.7448], ["O", 0.9963, 0.3757, 0.6863], ["O", 0.3089, 0.7651, 0.7355], ["Ti", 0.7518, 0.2241, 0.6345], ["O", 0.5899, 0.0776, 0.9699], ["O", 0.7832, 0.287, 0.8709], ["O", 0.2946, 0.1088, 0.8446], ["O", 0.6907, 0.6613, 0.6726], ["O", 0.8616, 0.827, 0.9808], ["O", 0.1284, 0.2066, 0.6586], ["O", 0.3044, 0.2941, 0.5963], ["O", 0.6462, 0.1519, 0.7462], ["O", 0.634, 0.1239, 0.6567], ["O", 0.5812, 0.3912, 0.8654], ["Ta", 0.857, 0.3326, 0.9193], ["Ta", 0.344, 0.3826, 0.5484], ["O", 0.0089, 0.5235, 0.507], ["O", 0.6265, 0.7027, 0.9782], ["Ti", 0.2822, 0.9531, 0.823], ["Ta", 0.2774, 0.2056, 0.6446], ["Ta", 0.9113, 0.5065, 0.7025], ["O", 0.8345, 0.1397, 0.9382], ["O", 0.216, 0.002, 0.7235], ["Ta", 0.5369, 0.9382, 0.9319], ["O", 0.387, 0.1292, 0.6819], ["O", 0.2402, 0.5902, 0.7828], ["Ta", 0.9634, 0.2012, 0.521], ["Ta", 0.442, 0.4425, 0.6902], ["O", 0.8442, 0.1064, 0.5259], ["O", 0.7107, 0.3674, 0.6153], ["O", 0.2506, 0.7208, 0.5978], ["O", 0.3437, 0.5316, 0.5706], ["Ti", 0.3893, 0.7338, 0.8774], ["O", 0.5004, 0.5019, 0.9418], ["O", 0.8333, 0.5995, 0.9638], ["O", 0.1198, 0.2185, 0.9807], ["O", 0.7963, 0.2567, 0.6917], ["Ti", 0.6061, 0.8863, 0.7561], ["O", 0.3056, 0.709, 0.5124], ["O", 0.7574, 0.6878, 0.5058], ["O", 0.6949, 0.9026, 0.9384], ["O", 0.5142, 0.8115, 0.8962], ["O", 0.6897, 0.6059, 0.5915], ["O", 0.9911, 0.1218, 0.7188], ["O", 0.8871, 0.478, 0.9003], ["Ti", 0.989, 0.5795, 0.9406], ["Ta", 0.1103, 0.51, 0.7969], ["O", 0.747, 0.6928, 0.8923], ["Ti", 0.5643, 0.8804, 0.5764], ["O", 0.2949, 0.8491, 0.8639], ["Ta", 0.2154, 0.5907, 0.6281], ["Ti", 0.7041, 0.5314, 0.6378], ["Ta", 0.1626, 0.2068, 0.8319], ["O", 0.6882, 0.9241, 0.802], ["O", 0.539, 0.7254, 0.5522], ["Ti", 0.7227, 0.8042, 0.6647], ["O", 0.5361, 0.5667, 0.496], ["Ta", 0.8677, 0.6347, 0.857], ["O", 0.7082, 0.8684, 0.7166], ["O", 0.0226, 0.4936, 0.7517], ["O", 0.6681, 0.2399, 0.5107], ["O", 0.0698, 0.098, 0.4851], ["O", 0.5387, 0.3063, 0.7064], ["O", 0.0306, 0.8818, 0.7197], ["Ta", 0.7546, 0.738, 0.9489], ["O", 0.8654, 0.7635, 0.8229], ["Ti", 0.6543, 0.3291, 0.5577]]}, "definitions": "The barrier for holes is the channel's valence edge less the insulator's, and that for electrons is the insulator's conduction edge less the channel's. By our own rule, the glass's valence edge passes over one filled level for every 20 anions, which in oxides usually puts it 0.2 to 0.7 eV under the highest, and with nitrogen can put it further. Its conduction edge passes over up to as many empty levels that are spread over fewer than ten atoms.", "run_times": ["r²SCAN and HSE06 on the channel's crystal in our DFT code (8 atoms): 279 s on 16 vCPUs (AMD EPYC).", "melt, quench and vibrations of the glass with PET-MAD, 6 runs (99 atoms): 1,526 to 2,087 s each on 4 vCPUs (AMD EPYC).", "r²SCAN relaxation of the glass in our DFT code, 6 runs (99 atoms): 142 to 1,364 s each on 16 vCPUs (AMD EPYC, Intel Xeon).", "levels of the glass in our DFT code, once with HSE06 and twice with dielectric-dependent PBE0, 6 runs (99 atoms): 264 to 452 s each on 16 vCPUs (AMD EPYC, Intel Xeon).", "melt and quench of the insulator on the channel with PET-MAD, 10 runs (232 atoms): 545 to 1,376 s each on 16 vCPUs (AMD EPYC, Intel Xeon).", "r²SCAN relaxation of the stack in our DFT code, 10 runs (232 atoms): 295 to 600 s each on 16 vCPUs (AMD EPYC, Intel Xeon)."]}